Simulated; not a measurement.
{"formula": "Nb3Se4", "space_group": "C2/m", "property": "magnetic ground state among collinear orders", "method": {"name": "r²SCAN", "program": "dft", "known_error": "On metals with no moment on V to Ni or in an f shell in our tests, it told rightly whether a magnet has a net moment or is an antiferromagnet in 4 of 7, gave moments to 7 of 18 that have no magnetic order, and made weak magnets' moments several times too large. Its competing phases and elements may have used any of our builds. Put on one zero, their energies agreed within 0.13 meV per atom in nine of ten, but about one magnetic run in fifty ended in another state."}, "notes": ["The moments are spins alone, and a site's is that within a sphere whose radius is about 0.4 of its atom's shortest bond.", "A label such as Nb1 counts that element's sites, in the structure's order.", "r²SCAN can give a metal moments that are too large, or that the real one lacks, and can choose the wrong order."], "caution": "Some of these results are doubtful; see the notes after them.", "values": {"magnetic_order": "antiferromagnetic", "kind_of_order_is_decided_in_this_method": true, "net_moment_μB_per_formula_unit": 0.0, "site_moments_μB": {"Nb1": [1.08, -1.08]}, "list_of_orders": [{"order": "the ground state's order (spins opposed in all of the Nb1–Nb1 pairs at 3.52 Å and all at 6.40 Å)", "energy_meV_per_magnetic_atom": -51}, {"order": "spins opposed in all of the Nb1–Nb1 pairs at 3.52 Å and half at 6.40 Å", "energy_meV_per_magnetic_atom": -50}, {"order": "spins opposed in all of the Nb1–Nb1 pairs at 3.52 Å and none at 6.40 Å", "energy_meV_per_magnetic_atom": -48}, {"order": "spins opposed in half of the Nb1–Nb1 pairs at 3.52 Å and half at 6.40 Å", "energy_meV_per_magnetic_atom": -40}, {"order": "parallel spins", "energy_meV_per_magnetic_atom": 0}]}, "structure": {"cell": {"a": 14.166, "b": 3.495, "c": 6.372, "beta": 114.68}, "sites": [["Nb", "2a", 0, 0, 0], ["Nb", "4i", 0.2562, 0, 0.3245], ["Se", "4i", 0.105, 0, 0.4509], ["Se", "4i", 0.36, 0, 0.0213]], "relaxed_in": "r²SCAN", "starting_structure": "a guess, made by putting other elements into another crystal's structure, and relaxing or resizing it with learned potentials"}, "ground_state": {"method": "r²SCAN", "program": "dft", "energy_above_hull_meV_per_atom": 56}, "notes_on_the_results": {"notes": ["By their coarse meshes of k-points, the list's energies can be several meV off.", "The crystal lies 56 meV per atom above another structure of this formula, a measured one (COD 1528080) in space group P6_3/m.", "Spins are opposed in all of the Nb1–Nb1 pairs at 3.50 Å. The spins form alternating (1 1 −1) layers, 3.1 Å apart.", "This is the lowest state found from 11 collinear starts. The list's distances and energies, per magnetic atom, are from rougher runs with fewer k-points, on the structure relaxed from parallel spins. With the two compared states relaxed and with the full k-points, this state lies 57 meV per magnetic atom below parallel spins. The list leaves out further states, from −39 up. The atoms that count as magnetic here are 1/3 of the Nb."]}}